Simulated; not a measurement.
{"formula": "K2Cu3RhF12", "space_group": "C2", "property": "band gap", "method": {"name": "HSE06, without phonons or spin–orbit coupling", "program": "dft", "known_error": "In our tests on 44 magnetic insulators of 3d metals, HSE06 missed the measured gap, mostly an edge of absorption, by 0.7 eV on average, and was usually too wide."}, "notes": ["Whether the gap is direct is judged in the zone of the magnetic cell, which is twice as large as the crystal's primitive cell and folds its bands.", "An atomic sphere holds only a third to three quarters of a 4d or 5d ion's spin.", "The remaining notes are on the crystal's structure and ground state.", "r²SCAN can choose the wrong magnetic order, or give one to a crystal that really has none."], "caution": "The crystal's structure or ground state is in some doubt; see the notes after the results.", "structure": {"cell": {"a": 12.114, "b": 7.002, "c": 7.585, "beta": 122.02}, "sites": [["K", "4c", 0.0936, 0, 0.3214], ["Cu", "2a", 0, 0.5593, 0], ["Cu", "4c", 0.2467, 0.317, 0.9979], ["Rh", "2b", 0, 0.5721, 0.5], ["F", "4c", 0.0782, 0.5779, 0.3344], ["F", "4c", 0.1182, 0.7774, 0.6636], ["F", "4c", 0.1198, 0.7604, 0.0554], ["F", "4c", 0.1225, 0.3725, 0.6668], ["F", "4c", 0.1232, 0.3625, 0.0735], ["F", "4c", 0.18, 0.0653, 0.9357]], "relaxed_in": "r²SCAN", "starting_structure": "a calculated one from the Alexandria database"}, "values": {"band_gap_eV": 1.62, "gap_type": "indirect, but nearly direct", "least_direct_gap_eV": 1.63, "sizes_of_the_largest_moments_within_atomic_spheres_μB": {"Cu": 0.84, "Rh": 0.61}}, "ground_state": {"method": "r²SCAN", "program": "dft", "energy_above_hull_meV_per_atom": 31, "band_gap_eV": 0.16, "magnetic_order": "antiferromagnetic", "kind_of_order_is_decided_in_this_method": false}, "notes_on_the_results": {"notes": ["The remaining notes are on the crystal's structure and ground state.", "The crystal's relaxation began in space group R-3m with 18 atoms in the primitive cell, and didn't keep that symmetry.", "The magnetic order is undecided, since the lowest states are too close to rank with confidence.", "The ground state leaves out spin–orbit coupling, which is strong on Rh, and can change or remove the moments, and with them the order and any gap."]}, "run_times": {"this_property": ["HSE06 single point with band energies, 2 runs (36 atoms, 18 k-points, bands at 7 k-points, spin-polarised): 3.1 to 3.2 min each on 32 vCPUs (Intel Xeon)."]}}